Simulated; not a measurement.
{"subject": "a clean grain boundary", "material": "SnO2 (rutile)", "boundary": "(212) twin boundary", "method": "Plane-wave PAW DFT in our DFT code, at 0 K, without vibrations or spin–orbit coupling. The cell is a periodic bicrystal of 144 atoms, with two equivalent boundaries about 15 Å apart. r²SCAN relaxed its atoms (to 0.01 eV/Å, from a shaken start in place of the program's test for saddles) and its third vector, with the other two held at r²SCAN's bulk lattice. The boundary's energy is the bicrystal's excess over the perfect crystal, on the same k-points in the plane. The work of separation is the energy to part one boundary into two faces in the same repeat, so it has no plastic work and no larger reconstruction. The faces are as the cut leaves them, and may keep part of the boundary. r²SCAN relaxed the faces on a coarser mesh, and their energy is on the bicrystal's. The values in HSE06 and PBEsol are single points on r²SCAN's structures, scaled evenly to each method's own bulk volume. The bicrystal's mesh has 8 k-points (5 in HSE06), a Gaussian smearing of 0.01 eV is extrapolated to none, and the smooth cutoff's middle is 540 eV in r²SCAN, 510 eV in HSE06 and 510 eV in PBEsol. The search for lower electronic states was on for these energies.", "search": "Potentials only proposed the structures. 7,312 trials, many with annealing, varied the grains' slide and the boundary's number of atoms, in one coincidence cell alone, at the crystal's own composition. Most ran on the learned potential NEP89, and the learned potential PET-MAD ranked the best. The first two searches, which were independent, ended on the same energy. r²SCAN relaxed 4 candidates, and this is the lowest that ended soundly, or the simplest within 0.003 J/m² plus 0.7% of it. The cut is the weakest that the potential found among 73 flat and wavy ones.", "lab_check": "Too few measurements could be compared to pass or fail our energies of oxides' boundaries. The mean error of r²SCAN was 0.83 J/m² for 2 loosely measured polycrystals, MgO and Al₂O₃ (45% of their size). Two or three ordered boundaries stood for each.", "our_tests": "These are of samples from all our crystals. Of 62 boundaries searched again, about three times as long and from other seeds, 4 fell by 3 to 5% in energy and no other by over 1%. In 30, grains 1.7 times as thick changed the energy by 1.3% on average (at most 6.5%), and the excess volume by 0.03 Å (10% of its mean). Relaxing 13 again, with no symmetry and the program's own tolerances and test for saddles, left 12 within 0.5%, while one grain of the other transformed. On six, VASP's r²SCAN was within 3% of our DFT code's in the work of separation, and in the energy within 4%, or 0.003 J/m² for a twin of 0.02.", "doubts": ["Its work of separation is an upper bound, as a larger repeat or a further search may find a weaker cut."], "geometry": {"relation": "The upper grain is the lower one turned by 180° about the boundary's normal.", "disorientation_deg": 74, "lower_grain's_directions": {"x": "[10-1]"}, "r²SCAN_lattice_constants_A": [4.76, 4.76, 3.201], "in_series": ["twins by 180° about the boundary's normal"]}, "boundary_energy_J_m2": {"r²SCAN": 1.411, "HSE06": 1.434, "PBEsol": 1.211}, "work_of_separation_J_m2": {"r²SCAN": 2.58, "HSE06": 2.3, "PBEsol": 2.32}, "agreement": "The methods agree on the sign of the boundary's energy, and span 16% of r²SCAN's value. The methods agree on the sign of the work of separation, and span 11% of r²SCAN's value.", "r²SCAN_plain_faces": {"about": "r²SCAN relaxed the perfect crystal's slab, 14 Å thick or more and in its smallest repeat, at the flat cut on this plane that the potential found weakest. Where the grains' planes differ, it's the mean of their two slabs. Those faces may be polar, and then lie far above the reconstructed ones that a real crystal would have. The work to those faces is the work of that cleaving less the boundary's energy.", "work_of_cleaving_the_perfect_crystal_J_m2": 3.98, "work_of_separation_to_those_faces_J_m2": 2.57}, "r²SCAN_form": {"about": "A bond joins unlike atoms within 2.58 Å, so any between like atoms go uncounted. An atom is disturbed if its nearest shells, of twelve or more atoms, lie, as a root mean square, over a tenth of the shortest bond from their places in either grain. A hole's radius is the distance from its middle to the nearest nucleus. Counts are for one boundary.", "excess_volume_A3_per_A2": 0.02, "repeat_in_coincidence_cells": 1, "repeat's_area_A2": 56.7, "the_boundary's_plane_is": "no mirror or glide plane", "disturbed_atoms_per_nm2": 54.7, "net_bonds_missing_per_nm2": -3.5, "bonds_cut_in_separation_per_nm2": 17.6, "shortest_distances_A": {"bicrystal": {"O–O": 2.46, "O–Sn": 1.97, "Sn–Sn": 2.95}, "bulk": {"O–O": 2.61, "O–Sn": 2.06, "Sn–Sn": 3.2}}, "roomiest_hole's_radius_A": {"bicrystal": 2.21, "bulk": 1.9}}, "r²SCAN_sites": {"about": "The 12 most disturbed of the boundary's unlike sites, and then the bulk's.", "columns": ["element", "height_over_the_boundary_A", "in_each_repeat", "bonds", "shortest_bond_A", "mean_bond_A", "voronoi_volume_A3", "bader_charge_e"], "rows": [["Sn", -0.58, 1, 6, 2.0, 2.12, 9.5, 2.55], ["Sn", -0.54, 1, 6, 1.97, 2.07, 9.2, 2.57], ["Sn", 0.91, 1, 7, 2.03, 2.17, 9.5, 2.56], ["O", -0.46, 1, 4, 2.1, 2.21, 12.7, -1.31], ["O", 0.68, 1, 3, 1.97, 2.06, 12.5, -1.27], ["Sn", -1.06, 1, 7, 2.03, 2.15, 9.2, 2.61], ["O", -1.02, 1, 3, 2.02, 2.07, 14.2, -1.3], ["O", -0.36, 1, 3, 2.0, 2.08, 13.6, -1.26], ["O", 0.6, 1, 3, 1.97, 2.1, 13.4, -1.3], ["O", 0.76, 1, 3, 2.0, 2.06, 14.6, -1.29], ["O", 1.6, 1, 3, 1.99, 2.09, 13.9, -1.29], ["Sn", 1.3, 1, 6, 1.99, 2.08, 9.5, 2.58], ["Sn", "bulk", null, 6, 2.06, 2.06, 9.0, 2.63], ["O", "bulk", null, 3, 2.06, 2.06, 13.6, -1.31]]}, "band_edges_eV": {"about": "The bicrystal's levels are of its sampled k-points alone, which can miss their extremes by tenths of an eV, and a level within about 0.05 eV of an edge can't be told from it. The grains' edges are the perfect crystal's, aligned by the potentials at the atoms in their middles, and where the grains differ, the edge nearer to midgap is taken, and their offset alone narrows the cell's gap. A level beyond its edge, or a gap wider than the crystal's, comes from that sampling or the thin grains, and means only that no level was found in the gap there.", "r²SCAN": {"gap": 1.64, "the_perfect_crystal's_gap": 1.78, "highest_filled_level_over_the_valence_edge": -0.06, "lowest_empty_level_over_the_conduction_edge": -0.03, "upper_grain's_edges_over_the_lower's": -0.17}, "HSE06": {"gap": 2.77, "the_perfect_crystal's_gap": 2.93, "highest_filled_level_over_the_valence_edge": -0.05, "lowest_empty_level_over_the_conduction_edge": -0.03, "upper_grain's_edges_over_the_lower's": -0.18}, "PBEsol": {"gap": 0.84, "the_perfect_crystal's_gap": 0.92, "highest_filled_level_over_the_valence_edge": -0.07, "lowest_empty_level_over_the_conduction_edge": 0.0, "upper_grain's_edges_over_the_lower's": -0.15}}, "r²SCAN_other_forms": [{"repeat_in_coincidence_cells": 1, "boundary_energy_J_m2": 1.42, "excess_volume_A3_per_A2": 0.05}, {"repeat_in_coincidence_cells": 1, "boundary_energy_J_m2": 1.786, "excess_volume_A3_per_A2": 0.09}], "r²SCAN_structure": {"about": "The relaxed bicrystal, in Cartesian Å. One boundary lies at z = 15.37, and the other at about 0.", "cell": [[5.736, 0.0, 0.0], [1.786, 9.883, 0.0], [1.619, -0.796, 30.748]], "atoms": ["O 1.53 5.24 0.34", "O 3.96 6.24 0.44", "Sn 1.37 0.67 0.52", "Sn 1.92 7.20 0.56", "O 3.36 3.43 0.82", "O 0.57 2.55 1.00", "Sn 4.40 1.69 1.04", "O 5.54 0.06 1.69", "O 2.80 0.65 1.91", "Sn 1.63 3.99 1.94", "O 6.19 7.44 2.02", "O 3.08 7.87 2.15", "Sn 4.51 6.38 2.48", "O 5.66 4.73 2.87", "O 2.82 5.25 3.04", "O 4.37 2.18 3.23", "Sn 7.34 8.70 3.29", "O 1.55 2.75 3.57", "Sn 2.76 1.13 3.91", "O 5.67 9.33 4.27", "O 1.06 0.00 4.38", "Sn 5.53 3.36 4.44", "O 4.34 6.76 4.53", "O 7.21 7.28 4.76", "Sn 2.67 5.64 5.08", "O 3.88 4.03 5.49", "O 6.72 4.57 5.63", "Sn 5.53 7.92 5.77", "O 2.58 1.45 5.92", "O 5.42 1.98 6.00", "Sn 0.90 0.36 6.41", "O 3.86 8.60 6.77", "O 6.75 9.13 6.93", "Sn 3.79 2.67 7.05", "O 2.56 6.03 7.12", "O 5.41 6.55 7.29", "Sn 6.63 4.94 7.68", "O 2.11 3.33 8.06", "O 4.97 3.85 8.23", "Sn 3.73 7.22 8.30", "O 0.77 0.75 8.42", "O 3.66 1.29 8.58", "Sn 6.63 9.52 8.94", "O 2.10 7.90 9.36", "O 4.94 8.43 9.43", "Sn 1.99 1.96 9.59", "O 6.54 5.31 9.72", "O 3.64 5.85 9.86", "Sn 4.85 4.24 10.28", "O 6.04 2.60 10.59", "O 3.18 3.12 10.83", "Sn 2.00 6.52 10.91", "O 4.67 0.00 10.97", "O 1.85 0.55 11.08", "Sn 4.76 8.75 11.44", "O 5.97 7.13 11.78", "Sn 5.91 1.18 12.06", "O 3.16 7.70 12.12", "O 4.70 4.64 12.31", "O 1.86 5.15 12.49", "Sn 3.01 3.50 12.87", "O 4.45 2.01 13.21", "O 1.33 2.45 13.33", "Sn 5.89 5.89 13.41", "O 4.73 9.23 13.44", "O 5.93 -0.06 13.67", "Sn 3.13 8.19 14.31", "O 6.96 7.33 14.35", "O 4.17 6.46 14.53", "Sn 5.60 2.69 14.80", "Sn 6.15 9.21 14.83", "O 3.56 3.65 14.91", "O 5.99 4.64 15.01", "O 4.62 8.73 15.98", "O 4.40 1.28 15.99", "O 7.74 8.93 16.05", "O 6.96 1.83 16.13", "Sn 4.35 5.42 16.28", "Sn 2.94 2.69 16.67", "O 2.34 4.56 16.97", "O 4.81 3.68 17.22", "Sn 5.89 0.50 17.38", "O 3.28 6.82 17.39", "O 5.87 6.44 17.43", "Sn 4.74 8.12 17.92", "O 1.77 -0.18 18.40", "Sn 7.55 5.79 18.45", "O 6.38 9.25 18.48", "O 3.14 2.26 18.67", "O 5.99 1.86 18.89", "Sn 4.74 3.46 19.26", "O 3.51 5.06 19.60", "O 6.42 4.58 19.70", "Sn 1.91 1.18 19.92", "O 4.89 7.67 19.95", "O 7.74 7.16 20.01", "Sn 6.54 8.77 20.49", "O 3.56 0.51 20.94", "O 6.41 0.00 21.05", "Sn 3.66 6.47 21.08", "O 4.92 3.07 21.27", "O 2.06 2.60 21.39", "Sn 6.57 4.21 21.75", "O 5.33 5.80 22.13", "O 2.46 5.32 22.31", "Sn 3.70 1.90 22.46", "O 6.69 8.35 22.50", "O 3.80 7.87 22.61", "Sn 6.55 -0.40 23.05", "O 5.34 1.22 23.49", "O 2.46 0.73 23.60", "Sn 5.44 7.18 23.65", "O 6.68 3.77 23.79", "O 3.82 3.28 23.97", "Sn 2.57 4.88 24.35", "O 7.08 6.49 24.71", "O 4.22 6.02 24.83", "Sn 5.49 2.62 25.02", "O 8.47 9.08 25.05", "O 5.58 8.58 25.16", "Sn 2.60 0.32 25.61", "O 7.13 1.92 26.09", "O 4.25 1.41 26.16", "Sn 7.23 7.91 26.18", "O 2.72 4.51 26.40", "O 5.63 4.03 26.50", "Sn 4.40 5.63 26.84", "O 3.15 7.23 27.21", "O 6.00 6.83 27.44", "O 2.76 -0.17 27.62", "Sn 7.33 3.30 27.65", "O 5.58 -0.61 27.70", "Sn 4.40 0.97 28.18", "O 3.27 2.65 28.67", "O 5.86 2.26 28.71", "Sn 3.25 8.59 28.72", "O 4.33 5.41 28.88", "O 6.81 4.53 29.13", "Sn 6.20 6.40 29.43", "Sn 4.79 3.67 29.82", "O 7.92 7.25 29.97", "O 7.14 0.16 30.05", "O 4.74 7.81 30.11", "O 4.52 0.36 30.12"]}, "run_times": ["search for the boundary's low forms, on the learned potential NEP89 (in LAMMPS) and the learned potential PET-MAD, 4 runs: 1,518 to 2,010 s each on 16 vCPUs (AMD EPYC, Intel Xeon).", "r²SCAN relaxation of the bulk, in our DFT code (6 atoms): 7 s on 16 vCPUs (AMD EPYC).", "r²SCAN relaxation of one form of the boundary, with single points of it and of the perfect crystal, in our DFT code, 4 runs (138 to 144 atoms): 143 to 328 s each on 16 vCPUs (AMD EPYC, Intel Xeon).", "r²SCAN single points of the bicrystal and the perfect crystal, in our DFT code (144 atoms): 283 s on 16 vCPUs (Intel Xeon).", "search for the weakest cut, on the learned potential PET-MAD (144 atoms): 182 s on 16 vCPUs (Intel Xeon).", "r²SCAN relaxation and single point of the cleaved cell, in our DFT code, 2 runs (66 to 144 atoms): 15 to 26 s each on one H100.", "HSE06 relaxation of the bulk, in our DFT code (6 atoms): 44 s on 16 vCPUs (AMD EPYC).", "HSE06 single points of the bicrystal and the perfect crystal, in our DFT code (144 atoms): 64 s on one H100.", "HSE06 single point of the cleaved cell, in our DFT code (144 atoms): 58 s on one H100.", "PBEsol relaxation of the bulk, in our DFT code (6 atoms): 8 s on 16 vCPUs (AMD EPYC).", "PBEsol single points of the bicrystal and the perfect crystal, in our DFT code (144 atoms): 30 s on one H100.", "PBEsol single point of the cleaved cell, in our DFT code (144 atoms): 17 s on one H100.", "r²SCAN single points of the bicrystal and the perfect crystal, in our DFT code, 2 runs (138 to 144 atoms): 15 to 31 s each on one H100.", "search for the perfect crystal's weakest flat cut, on the learned potential PET-MAD (66 atoms): 72 s on 8 vCPUs (Intel Xeon)."]}